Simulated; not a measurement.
{"formula": "HgIn2Te4", "space_group": "I-4", "property": "an insulator's optical gap, which is its quasiparticle gap less the exciton's binding", "method": {"name": "G₀W₀ with the Wannier–Mott model, starting from the crystal as relaxed in r²SCAN+rVV10", "program": "dft", "as_run": ["Optical gap by G₀W₀, with the Wannier–Mott model in place of the Bethe–Salpeter equation, in the DFT code, from r²SCAN's states on its structure from r²SCAN+rVV10. Spin–orbit coupling, phonons and the ions' screening are left out."], "by_quantity": ["optical gap: G₀W₀ and the Wannier–Mott model, for the lowest exciton, which may be dark or indirect; with the binding by the Wannier–Mott model"], "in_general": "The lowest singlet exciton's binding energy is taken off G₀W₀'s gap from r²SCAN, which copper can make 1 eV too low. Spin–orbit coupling, phonons and the ions' screening are left out. The result missed 45 measured optical gaps above 3 eV by 0.4 eV on average, against HSE06's 0.8. It was 0.3 eV too high in d⁰ and f⁰ oxides under 5 eV, probably partly because our basis is incomplete, and averaged 0.3 too low above 5 eV. The DFT code calculates the quasiparticle levels and solves the equation. Our own scripts extrapolate both in k-points and basis, subtract the binding from the gap, and use the Wannier–Mott formula for an exciton that is too wide.", "caveats": ["No parameter was fitted to measurement, but r²SCAN is G₀W₀'s usual start here because it came nearest to measured gaps in tests, which may have included this crystal.", "Two orderings of Hg and In have been reported. This is the one in I-4, and the one in I-42m is calculated apart."]}, "notes": ["Optical gap by G₀W₀, with the Wannier–Mott model in place of the Bethe–Salpeter equation, in the DFT code, from r²SCAN's states on its structure from r²SCAN+rVV10. Spin–orbit coupling, phonons and the ions' screening are left out."], "values": {"optical_gap_by_G₀W₀_and_the_Wannier–Mott_model_in_eV": "1.44 (with the binding by the Wannier–Mott model)", "energy_of_the_lowest_direct_exciton_by_G₀W₀_and_the_Wannier–Mott_model_in_eV": 1.44, "excess_of_the_least_direct_gap_over_the_band_gap_by_G₀W₀_before_the_exciton_in_eV": 0, "binding_energy_of_the_exciton_that_the_optical_gap_counts_in_eV": "0.01 (by the Wannier–Mott model)", "band_gap_by_G₀W₀_before_the_exciton_in_eV": 1.45, "is_found_to_have_a_dark_or_weak_lowest_exciton_with_no_bright_line_within_0.4_eV_(counted_as_no_if_its_brightness_isn't_calculated)": false}, "structure": {"cell": {"a": 6.284, "c": 12.457}, "sites": [["Hg", "2a", 0, 0, 0], ["In", "2b", 0, 0, 0.5], ["In", "2c", 0, 0.5, 0.25], ["Te", "8g", 0.2221, 0.2732, 0.6383]], "relaxed_in": "r²SCAN+rVV10", "starting_structure": "a measured one from the Crystallography Open Database"}, "notes_on_the_results": {"notes": ["Band gap by G₀W₀: 1.45 eV, direct, at Γ.", "The bands' curvature at r²SCAN's least direct gap suggests an exciton with a radius of 77 Å, too wide for the equation's k-meshes, so the equation wasn't tried. The Wannier–Mott model stands in, with r²SCAN's masses and an electronic permittivity of 9.72 by perturbation theory. It gives a binding energy of 0.01 eV. The exciton's brightness isn't calculated.", "Optical gap: 1.44 eV, with a numerical error of about 0.06 eV.", "Spin–orbit coupling narrows r²SCAN's gap by 0.27 eV, which isn't included."], "on_the_method": {"caveats": ["The bands' curvature at r²SCAN's least direct gap suggests an exciton with a radius of 77 Å, too wide for the equation's k-meshes, so the equation wasn't tried. The Wannier–Mott model stands in, with r²SCAN's masses and an electronic permittivity of 9.72 by perturbation theory. It gives a binding energy of 0.01 eV."], "uncertainty_of_the_calculation": {"optical gap": "0.06 eV"}}}, "run_times": {"this_calculation": ["G₀W₀@r²SCAN quasiparticle energies with their ground state, 3 runs (7 atoms): from 22 s (32 k-points, 614 bands, 100 eV screening cutoff) to 35 s (4 k-points, 2,405 bands, 260 eV screening cutoff) on 16 vCPUs, summing to 91 s.", "G₀W₀@r²SCAN quasiparticle energies with their ground state, 3 runs (7 atoms, 4 k-points): from 22 s (614 bands, 100 eV screening cutoff) to 69 s (1,247 bands, 165 eV screening cutoff) on 4 vCPUs (AMD EPYC), summing to 2.1 min.", "r²SCAN+rVV10 single point with band energies (7 atoms, 5×5×5 k-mesh, bands at 9 k-points): 22 s on 4 vCPUs (AMD EPYC).", "r²SCAN single point, 2 runs (7 atoms): 13 s (36 k-points) and 23 s (144 k-points) on 4 vCPUs (AMD EPYC).", "r²SCAN single point with band energies, 3 runs (7 atoms): from 10 s (5×5×5 k-mesh, bands at 3 k-points) to 47 s (5×5×5 k-mesh, bands at 80 k-points) on 4 vCPUs (AMD EPYC), summing to 92 s.", "r²SCAN DFPT permittivity and Born charges with their ground state (7 atoms, 200 k-points, 640-point non-uniform k-mesh for the field's response in a reduced basis): 6.5 min on 16 vCPUs (AMD EPYC).", "r²SCAN+SOC single point with band energies (7 atoms, 75 k-points, with a search for the band edges over many further k-points): 21 s on 16 vCPUs (AMD EPYC).", "Together these used 2.5 vCPU-hours."]}}